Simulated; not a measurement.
{"formula": "Zr3Se", "space_group": "Pnma", "property": "dilute substitutional solute", "of": {"solute": "Bi"}, "method": {"name": "r²SCAN supercell, relaxed in a fixed cell and corrected for its strain", "program": "dft", "known_error": "In pure non-magnetic metals, plain r²SCAN missed 22 measured heats of solution by 0.13 eV on average and up to 0.5, 32 changes of volume by 0.6 Å³ and up to 3.8, with transition metals' the worst, and 18 bindings with a vacancy by 0.07 eV and up to 0.2, and all three heats at saturation were 0.3 to 0.7 eV too high; no compound was checked."}, "notes": ["One atom of Bi took the place of one of Se or Zr in a supercell of 64 atoms that repeats every 11.4 Å, and the atoms were relaxed in the fixed cell. Each of three unlike sites was calculated.", "An element's sites are numbered in the order in which the structure lists them."], "caution": "Some of these results are doubtful; see the notes after them.", "values": {"replaces": "Se", "heat_of_solution_from_its_element_eV": -0.75, "chemical_potential_of_the_replaced_atom_for_that_heat_from_its_element_eV": -3.17, "heat_of_solution_at_saturation_eV": 0.55, "change_of_volume_Å3_per_solute_atom": 13.5}, "structure": {"cell": {"a": 6.708, "b": 8.734, "c": 5.679}, "sites": [["Zr", "4c", 0.0233, 0.25, 0.1267], ["Zr", "8d", 0.1995, 0.0402, 0.6282], ["Se", "4c", 0.3956, 0.25, 0.9047]], "relaxed_in": "r²SCAN", "starting_structure": "a calculated one from the Alexandria database"}, "ground_state": {"method": "r²SCAN", "program": "dft", "energy_above_hull_meV_per_atom": 9, "magnetic_order": "none"}, "notes_on_the_results": {"notes": ["Its heat of solution on Se is −0.75 eV, counted from rhombohedral Bi (space group R-3m), so dissolving it gives off heat. That is for the growth of the host that favours the solute most, with a chemical potential, counted from the element at 0 K, of −3.17 eV for Se, in equilibrium with elemental Zr and solid Zr₂Se from the Materials Project. The heat would be 1.15 eV on Zr1 and 1.84 eV on Zr2, in the growth that favours each. At saturation the heat on Se is 0.55 eV, with chemical potentials, counted from the elements at 0 K, of −1.29 eV for Bi and −3.17 eV for Se, in equilibrium with elemental Zr, solid Zr₂Se from the Materials Project and solid Zr₃Bi from the Materials Project. The higher the heat at saturation, the less dissolves.", "With the Bi on Se, relaxing moves the nearest atoms: 9 Zr by 0.04 to 0.16 Å outwards. The Bi ends 0.08 Å off the site, and as nearest neighbours has 9 Zr at 2.86 to 3.15 Å. By the cell's stress and the host's bulk modulus, each atom of Bi would swell the crystal by 13.5 Å³, or 65% of a mean atom's volume. For the fixed cell's strain, 0.03 eV has been taken off its energy there. For a large misfit, larger cells changed the heats by up to 0.2 eV in our three tests, and may change them by more. This state has no moments, and no run started with one on the solute.", "On Zr1 the Bi would change the volume by +6.7 Å³, and has 3 Se at 2.96 to 3.39 Å and 7 Zr at 3.09 to 3.44 Å. On Zr2 it would change the volume by +12.6 Å³, ends 0.73 Å off the site, and has 5 Zr at 2.85 to 3.12 Å and 3 Se at 3.01 to 3.41 Å.", "No site between the atoms was calculated. Each cell was relaxed again after the Bi had been pushed 0.3 Å off its place, so that no symmetry could hold it. That lowered the cell's energy by 0.03 eV for the lone Bi on Zr2, and the results above are for that form. A lower form may still have been missed. Zero-point motion and the entropy of vibrations are left out."]}, "run_times": {"this_property": ["Choice of a supercell: 3 s on 16 vCPUs (AMD EPYC).", "r²SCAN single point, 11 runs: from 48 s (16 atoms, 500 k-points) to 16 min (64 atoms, 5×5×5 k-mesh) on 16 vCPUs (Intel Xeon), summing to 56 min.", "r²SCAN relaxation in a fixed cell, 10 runs (64 atoms, 16 k-points): from 91 s (4 steps) to 3.8 min (8 steps) on 16 vCPUs, summing to 25 min.", "Together these used 22 vCPU-hours.", "Its runs, timed or not, include those on the perfect crystal, but not any shared ones behind its elements' energies and its competing phases."]}}